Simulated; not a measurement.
{"formula": "AgAuTe2", "space_group": "P4/mmm", "property": "orbital make-up of the electronic states", "method": {"name": "r²SCAN, with Löwdin's projections of the states", "program": "our DFT code", "known_error": "In our tests on 61 crystals, our DFT code and VASP agreed within 0.05 eV on a centre and 1 point on a share nine times in ten, but another choice of orbitals often changes a share by 10 to 60% of itself, and typically moves a centre by 0.1 eV, or by 0.3 for an early metal's d and 0.7 for a metal's p."}, "notes": ["Our DFT code projects the states on free atoms' orbitals, made orthogonal by Löwdin's method, and our own script averages over energy, so counts and shares are approximate.", "A shell's centre is the mean energy of the middle 80% of its filled states, over all its element's atoms, and its marks are the means around their 10% and 90% points. Its count includes its share of the bonds, so a formally empty shell has one too.", "Energies are from the Fermi level, and states are counted down to −12 eV, or −17 for Te 5s and Te 5p. A shell may have gaps between its marks, so its centre is a mean and needn't be a level. Weight in a distant band can pull a mark far out, and the centre too.", "Densities of states are of both spins, and are converged to about 5%, except beside narrow peaks and in dips. Those at the Fermi level are averaged over about 0.1 eV, so beside a steep edge they take in its tail.", "The rest of the states lies in shells that aren't named, such as most elements' outer s, or in no orbital, as between the atoms. Most metals' empty p shells aren't projected on, so their neighbours' counts and shares take in part of that weight.", "These states are calculated without spin–orbit coupling, which would split Au 5d and Te 5p."], "structure": {"cell": {"a": 4.097, "c": 5.793}, "sites": [["Ag", "1a", 0, 0, 0], ["Au", "1d", 0.5, 0.5, 0.5], ["Te", "1b", 0, 0, 0.5], ["Te", "1c", 0.5, 0.5, 0]], "relaxed_in": "r²SCAN", "starting_structure": "a calculated one from the Alexandria database"}, "values": {"filled_shells": {"Ag 4d": {"electrons_per_atom": 9.8, "centre_eV": -4.56, "lower_mark_eV": -5.4, "upper_mark_eV": -3.3}, "Au 5d": {"electrons_per_atom": 9.6, "centre_eV": -4.41, "lower_mark_eV": -5.6, "upper_mark_eV": -2.8}, "Te 5s": {"electrons_per_atom": 1.9, "centre_eV": -11.52, "lower_mark_eV": -12.3, "upper_mark_eV": -6.7}, "Te 5p": {"electrons_per_atom": 4.4, "centre_eV": -3.13, "lower_mark_eV": -5.8, "upper_mark_eV": -0.5}}, "states_at_the_fermi_level_per_eV_per_atom": 0.49, "mean_states_per_eV_per_atom_in_ranges_from_the_fermi_level": {"−1.5 to 0 eV": 0.58, "−0.3 to 0 eV": 0.51, "0 to 0.3 eV": 0.48, "0 to 1.5 eV": 0.39}, "shares_at_the_fermi_level_percent": {"Te 5p": 73, "Au 5d": 9, "Ag 4d": 8, "Te 5s": 1, "the rest": 9}, "states_at_the_fermi_level_per_eV_per_atom_of_its_element": {"Ag 4d": 0.16, "Au 5d": 0.17, "Te 5s": 0.014, "Te 5p": 0.71}}, "ground_state": {"method": "r²SCAN", "program": "our DFT code", "energy_above_hull_meV_per_atom": 79, "magnetic_order": "none"}, "notes_on_the_results": {"notes": ["Within 1.5 eV of the Fermi level the density of states, per eV and atom and averaged over about 0.1 eV, is highest (0.63) at −0.60 eV. Within 1.5 eV of the Fermi level it is lowest (0.17) at the upper end of that range."]}, "run_times": {"this_property": ["Our DFT code, r²SCAN single point with density of states (4 atoms, 486 k-points, 3,072-point k-mesh for the density of states): 39 s on 4 vCPUs (Intel Xeon)."]}}